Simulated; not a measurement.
{"material": "amorphous SiO₂/largely crystalline HfO₂ with an oxide layer of 50% Ca and 50% V", "family": "dipole layers between amorphous silica and largely crystalline hafnia", "design": {"dopant": "V", "codopant": "Ca", "share": 50}, "added_cations_1e14_per_cm2": {"Ca": 3.63, "V": 3.63}, "method": "Learned potentials made this structure. NEP89 quenched the two films, and PET-MAD relaxed them, and then, with every mass set to 25 u, melted the middle of the stack at 5000 K, held it at 3200 K for 4.5 ps, cooled it to 1400 K in 9 ps and then to 100 K, and relaxed it. r²SCAN at 500 eV (PAW, Γ point, dipole correction) then relaxed it for up to 12 steps, towards 0.12 eV/Å. Atoms tagged 0 stayed where the potentials put them, and those tagged 2 moved as one body. The undoped stacks' and crystalline oxides' values were calculated beforehand in the DFT code, with the same PAW files. A threshold shift is the vacuum step of a blank, which is the same stack with a layer of HfO₂, less this stack's.", "check_against_measurements": "This method missed its check: for six elements, differences between mean shifts were 0.32 V off, where 0.25 was allowed and predicting no change gives 0.44. That supports a large change's direction, and not its size. The other quantities are unchecked. No measured shift was compared for Ca. No measured shift was compared for V.", "limits": "There is no silicon channel, gate metal or fixed charge, and the layer was put at the interface by hand. The potentials have no explicit long-range electrostatics. PET-MAD's energies favour large dipoles more than r²SCAN's do, so it probably exaggerates differences between layers. The slab's free faces can set its gap. The melt's height is fixed by an assumed volume for each oxide, which the added thickness mostly repeats.", "note": "This is one small glass. Its step scatters from glass to glass by 0.6 to 1.2 V, depending on the layer, so only the mean of many is a prediction. A state's shares are as the DFT code divides it among the atoms, and another division would give other shares.", "zero_of_the_shifts": "The blank only adds HfO₂ to HfO₂, which should shift nothing, yet its vacuum step lies 0.26 ± 0.05 V from that of the stack with no layer, for an unknown cause. So the zero of these shifts is unsure by about that much, and those from the blank were mostly more negative than the measured ones.", "threshold_shift_of_all_cells_V": {"mean": -0.454, "standard_error": 0.074, "cells": 126, "mean_from_the_stack_with_no_layer": -0.197}, "r2SCAN": {"vacuum_step_hafnia_less_silica_eV": -1.851, "slab_gap_eV": 0.378, "highest_filled_state_shares": {"Si": 0.05, "O": 0.94, "Hf": 0.0, "Ca": 0.0, "V": 0.0}, "lowest_empty_state_shares": {"Si": 0.01, "O": 0.27, "Hf": 0.0, "Ca": 0.01, "V": 0.71}, "threshold_shift_V": 0.235, "largest_force_left_eV_per_angstrom": 0.093, "dopants": {"Ca": {"effective_coordination_number": 4.95, "oxygen_bond_angstrom": 2.387, "share_of_its_oxygens_on_Si": 0.39, "share_of_its_oxygens_on_Hf": 0.5}, "V": {"effective_coordination_number": 3.74, "oxygen_bond_angstrom": 1.713, "share_of_its_oxygens_on_Si": 0.31, "share_of_its_oxygens_on_Hf": 0.38}}, "Si_O_Si_bridges": 42, "oxygens_on_one_Si": 12, "O_O_bonds": 0}, "structure_from_the_learned_potentials": {"cell_angstrom": [10.5, 10.5, 29.0], "elements": "Si O Si O O O O O O Si O O O O Si Si O Si O Si O O O O Si O Si Si O O Si O O Si Si Si O O O Si O Si O O O Si Si Si Si O O O O O O O O O O O Si Si O O Si O O Si O O O O Hf O O O O O O O O O O O Hf Hf Hf O Hf O O O O O Hf Hf O O Hf O Hf O O O Hf O O O O Hf Hf O O Hf O O O O Hf Hf O O Hf Hf O O Hf O O Hf O O O Hf Hf O O O Hf O Hf O Hf O Ca Ca V O Ca O O O O V O O O O O Ca O O V V O O", "tags": "1110101011001010111000011000011000001001101011011110011011100010000111001111212221121112122211122121222212112221222121112112111221111221122122221111111111111111111111", "positions_angstrom": [[6.007, 8.727, 11.615], [10.355, 0.861, 10.131], [3.366, 9.61, 11.53], [9.895, 1.526, 6.106], [7.07, 1.393, 14.276], [2.95, 8.216, 5.384], [4.502, 8.704, 12.256], [3.954, 6.67, 8.809], [9.752, 9.421, 11.929], [9.23, 0.12, 11.058], [7.539, 0.433, 5.338], [5.524, 9.154, 5.309], [2.182, 9.305, 12.647], [8.316, 4.594, 7.75], [6.812, 7.224, 13.995], [4.426, 3.384, 8.632], [3.724, 0.674, 11.47], [7.216, 4.483, 8.895], [1.758, 2.567, 10.476], [0.412, 2.685, 6.649], [1.203, 8.597, 7.295], [1.874, 0.763, 8.274], [1.94, 2.366, 6.233], [7.277, 5.783, 9.941], [8.221, 4.851, 10.926], [10.326, 4.081, 6.084], [7.068, 9.426, 5.779], [8.041, 10.284, 8.379], [0.317, 2.795, 8.278], [5.685, 8.46, 10.005], [4.306, 2.214, 11.589], [9.375, 7.399, 7.33], [2.1, 6.208, 6.878], [9.219, 7.242, 5.712], [4.06, 9.236, 6.039], [2.875, 1.327, 7.084], [3.568, 3.121, 12.702], [3.12, 4.274, 8.304], [8.546, 5.795, 5.387], [7.049, 1.082, 12.697], [8.216, 6.542, 14.442], [1.636, 7.568, 6.106], [8.009, 3.847, 15.209], [5.764, 4.244, 8.279], [7.864, 3.497, 10.059], [6.191, 9.395, 16.259], [8.265, 1.59, 6.215], [4.312, 8.256, 9.091], [0.311, 6.538, 10.351], [4.548, 2.944, 10.172], [7.975, 10.201, 9.973], [0.289, 7.352, 5.179], [3.415, 0.221, 6.04], [9.765, 5.34, 10.711], [3.148, 8.966, 10.044], [9.588, 9.929, 8.043], [8.497, 1.305, 11.995], [6.565, 10.118, 12.177], [5.583, 6.125, 14.205], [7.849, 1.303, 7.793], [10.303, 8.498, 8.093], [2.657, 5.803, 8.353], [1.53, 5.865, 9.533], [7.112, 9.356, 7.411], [8.732, 4.411, 6.206], [4.313, 8.902, 7.59], [8.168, 8.371, 5.178], [0.979, 1.74, 9.358], [3.107, 2.033, 15.473], [10.388, 7.878, 9.594], [4.19, 2.051, 7.729], [7.878, 3.098, 5.713], [4.282, 10.056, 18.43], [6.015, 0.693, 18.433], [4.27, 3.349, 19.898], [1.01, 0.552, 16.44], [0.759, 4.293, 23.821], [0.818, 8.509, 19.886], [4.26, 4.294, 23.821], [0.76, 9.543, 23.822], [9.512, 1.884, 21.812], [4.182, 0.766, 20.173], [2.748, 6.509, 13.708], [7.76, 9.542, 23.821], [7.848, 10.02, 18.52], [4.29, 4.751, 18.325], [6.018, 7.345, 19.632], [4.261, 9.542, 23.821], [2.483, 7.354, 19.597], [6.011, 9.86, 22.002], [6.009, 1.886, 21.812], [9.511, 9.859, 22.001], [7.748, 5.976, 20.132], [6.119, 8.704, 17.814], [0.684, 4.657, 18.296], [2.51, 8.392, 23.392], [4.257, 7.102, 23.759], [4.26, 5.993, 20.054], [9.511, 3.142, 23.394], [2.424, 5.927, 18.151], [4.261, 5.727, 22.291], [7.762, 4.293, 23.822], [7.763, 7.101, 23.762], [4.262, 1.852, 23.769], [9.569, 7.37, 19.65], [2.51, 4.611, 22.003], [2.449, 8.927, 17.964], [10.264, 4.532, 13.786], [9.511, 4.606, 21.999], [6.011, 3.142, 23.395], [9.511, 8.391, 23.393], [4.3, 8.505, 19.732], [0.76, 7.1, 23.766], [4.262, 0.48, 22.296], [2.505, 7.138, 21.808], [9.512, 5.972, 18.157], [0.761, 1.852, 23.767], [2.68, 0.95, 18.153], [7.727, 4.718, 18.53], [0.716, 10.04, 18.427], [2.512, 1.89, 21.814], [7.727, 8.472, 19.862], [9.463, 2.177, 19.699], [2.51, 3.144, 23.396], [0.78, 0.757, 20.082], [0.745, 5.972, 20.092], [2.577, 2.196, 19.758], [6.012, 4.61, 22.004], [6.011, 7.135, 21.81], [5.996, 2.191, 19.725], [6.03, 5.996, 18.136], [2.634, 3.392, 18.008], [7.838, 0.778, 20.182], [7.762, 0.477, 22.294], [0.76, 5.729, 22.292], [7.536, 10.278, 16.473], [7.721, 3.314, 20.015], [7.761, 1.851, 23.764], [0.762, 0.479, 22.295], [3.869, 7.516, 15.92], [7.763, 5.726, 22.292], [9.514, 7.135, 21.81], [6.01, 8.392, 23.392], [2.512, 9.863, 22.004], [8.729, 1.698, 15.889], [2.603, 9.549, 15.586], [1.958, 2.1, 16.643], [9.576, 8.849, 18.161], [1.539, 3.924, 12.099], [0.829, 8.121, 14.569], [6.828, 7.565, 12.408], [9.439, 0.863, 18.16], [9.314, 3.498, 18.089], [1.541, 7.742, 13.179], [4.713, 10.099, 16.292], [4.068, 4.834, 16.026], [7.839, 4.654, 12.48], [6.042, 3.51, 18.073], [6.426, 8.447, 14.973], [5.178, 2.89, 14.448], [0.8, 3.34, 16.432], [5.822, 2.097, 12.236], [8.673, 4.85, 14.045], [4.008, 6.201, 15.004], [0.762, 3.287, 19.772], [0.844, 6.822, 11.866]]}, "structure_after_r2SCAN": {"cell_angstrom": [10.5, 10.5, 29.0], "elements": "Si O Si O O O O O O Si O O O O Si Si O Si O Si O O O O Si O Si Si O O Si O O Si Si Si O O O Si O Si O O O Si Si Si Si O O O O O O O O O O O Si Si O O Si O O Si O O O O Hf O O O O O O O O O O O Hf Hf Hf O Hf O O O O O Hf Hf O O Hf O Hf O O O Hf O O O O Hf Hf O O Hf O O O O Hf Hf O O Hf Hf O O Hf O O Hf O O O Hf Hf O O O Hf O Hf O Hf O Ca Ca V O Ca O O O O V O O O O O Ca O O V V O O", "tags": "1110101011001010111000011000011000001001101011011110011011100010000111001111212221121112122211122121222212112221222121112112111221111221122122221111111111111111111111", "positions_angstrom": [[6.126, 8.809, 11.435], [10.396, 0.836, 10.094], [3.436, 9.574, 11.492], [9.895, 1.526, 6.106], [7.2, 1.53, 14.144], [2.95, 8.216, 5.384], [4.64, 8.702, 12.148], [3.954, 6.67, 8.809], [9.826, 9.504, 12.005], [9.296, 0.119, 11.053], [7.539, 0.433, 5.338], [5.524, 9.154, 5.309], [2.294, 9.169, 12.625], [8.316, 4.594, 7.75], [6.941, 7.147, 13.548], [4.426, 3.384, 8.632], [3.715, 0.654, 11.483], [7.22, 4.42, 8.883], [1.795, 2.564, 10.46], [0.412, 2.685, 6.649], [1.203, 8.597, 7.295], [1.874, 0.763, 8.274], [1.94, 2.366, 6.233], [7.3, 5.649, 9.998], [8.274, 4.656, 10.884], [10.326, 4.081, 6.084], [7.068, 9.426, 5.779], [8.041, 10.284, 8.379], [0.317, 2.795, 8.278], [5.714, 8.557, 9.858], [4.292, 2.208, 11.559], [9.375, 7.399, 7.33], [2.1, 6.208, 6.878], [9.219, 7.242, 5.712], [4.06, 9.236, 6.039], [2.875, 1.327, 7.084], [3.607, 3.165, 12.647], [3.12, 4.274, 8.304], [8.546, 5.795, 5.387], [7.107, 1.146, 12.587], [8.367, 6.563, 14.076], [1.636, 7.568, 6.106], [8.177, 4.053, 15.348], [5.764, 4.244, 8.279], [7.858, 3.354, 9.981], [6.354, 9.305, 15.745], [8.265, 1.59, 6.215], [4.309, 8.254, 9.057], [0.238, 6.467, 10.287], [4.561, 2.925, 10.15], [8.016, 10.152, 9.979], [0.289, 7.352, 5.179], [3.415, 0.221, 6.04], [9.794, 5.172, 10.579], [3.152, 8.937, 10.024], [9.588, 9.929, 8.043], [8.544, 1.37, 11.884], [6.627, 10.16, 12.139], [5.742, 6.013, 13.667], [7.849, 1.303, 7.793], [10.303, 8.498, 8.093], [2.657, 5.803, 8.353], [1.56, 5.882, 9.566], [7.112, 9.356, 7.411], [8.732, 4.411, 6.206], [4.313, 8.902, 7.59], [8.168, 8.371, 5.178], [1.0, 1.744, 9.347], [3.228, 1.635, 14.906], [10.348, 7.839, 9.578], [4.19, 2.051, 7.729], [7.878, 3.098, 5.713], [4.433, 9.878, 17.874], [6.185, 0.507, 17.859], [4.414, 3.184, 19.255], [1.084, 0.342, 15.865], [0.92, 4.126, 23.176], [0.965, 8.305, 19.271], [4.422, 4.127, 23.176], [0.921, 9.376, 23.177], [9.673, 1.717, 21.167], [4.324, 0.605, 19.547], [2.77, 6.248, 13.214], [7.922, 9.375, 23.176], [8.021, 9.839, 17.96], [4.44, 4.59, 17.701], [6.198, 7.138, 18.99], [4.423, 9.375, 23.177], [2.659, 7.199, 18.965], [6.172, 9.692, 21.357], [6.17, 1.719, 21.167], [9.673, 9.692, 21.356], [7.922, 5.778, 19.413], [6.263, 8.544, 17.254], [0.863, 4.491, 17.707], [2.671, 8.225, 22.748], [4.418, 6.935, 23.114], [4.431, 5.821, 19.423], [9.673, 2.976, 22.749], [2.599, 5.764, 17.534], [4.422, 5.56, 21.646], [7.924, 4.126, 23.177], [7.924, 6.934, 23.117], [4.423, 1.685, 23.124], [9.699, 7.151, 18.994], [2.671, 4.444, 21.358], [2.631, 8.75, 17.397], [10.373, 4.575, 13.707], [9.673, 4.44, 21.354], [6.172, 2.975, 22.75], [9.673, 8.224, 22.748], [4.475, 8.321, 19.151], [0.922, 6.934, 23.121], [4.423, 0.313, 21.651], [2.666, 6.971, 21.163], [9.696, 5.792, 17.466], [0.923, 1.685, 23.123], [2.802, 0.76, 17.541], [7.902, 4.51, 17.696], [0.866, 9.825, 17.842], [2.674, 1.723, 21.169], [7.883, 8.29, 19.277], [9.636, 2.018, 19.088], [2.672, 2.977, 22.752], [0.945, 0.577, 19.465], [0.888, 5.779, 19.443], [2.724, 2.032, 19.128], [6.173, 4.443, 21.359], [6.173, 6.968, 21.165], [6.15, 2.048, 19.072], [6.167, 5.809, 17.47], [2.734, 3.213, 17.358], [8.008, 0.627, 19.572], [7.923, 0.31, 21.65], [0.921, 5.562, 21.647], [7.742, 10.107, 15.931], [7.863, 3.149, 19.248], [7.922, 1.684, 23.119], [0.923, 0.312, 21.65], [3.992, 7.378, 15.291], [7.924, 5.559, 21.648], [9.675, 6.968, 21.165], [6.172, 8.225, 22.747], [2.673, 9.696, 21.36], [9.067, 1.561, 15.442], [2.834, 9.555, 14.981], [2.057, 1.852, 16.043], [9.72, 8.653, 17.561], [1.644, 4.025, 12.02], [0.991, 7.836, 14.478], [7.033, 7.592, 12.007], [9.613, 0.673, 17.587], [9.583, 3.3, 17.489], [1.557, 7.585, 13.011], [4.893, 10.022, 15.769], [4.206, 4.693, 15.474], [7.975, 4.418, 12.457], [6.126, 3.297, 17.349], [6.484, 8.345, 14.487], [5.257, 2.778, 14.398], [0.945, 3.08, 15.716], [5.822, 2.082, 12.164], [8.791, 4.856, 13.975], [4.14, 6.046, 14.419], [0.945, 3.123, 19.197], [0.564, 6.787, 11.855]]}, "run_times": ["melt and quench of 2 cells with the learned potential PET-MAD, 64 runs (166 atoms): 2,355 to 5,177 s each on 4 vCPUs (AMD EPYC, Intel Xeon).", "r²SCAN relaxation, 128 runs (166 atoms): 123 to 894 s each on 16 vCPUs (AMD EPYC, Intel Xeon).", "HSE06 single point, 4 runs (166 atoms): 862 to 1,132 s each on 16 vCPUs (Intel Xeon)."]}